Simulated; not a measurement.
{"formula": "Ce3Ru4Al12", "space_group": "P6_3/mmc", "property": "electric field gradients and quadrupole couplings", "method": {"name": "r²SCAN", "program": "dft", "known_error": "In our tests on 74 crystals, none a known magnet or with a U, 83 quadrupole couplings lay typically 10% from the measured ones, but small ones can be far off, and in four salts with nearly degenerate d orbitals Fe's Mössbauer splittings were mostly 1.6 to 3 times too large."}, "notes": ["The gradients are for atoms at rest. Vzz is the tensor's principal value of largest size. A coupling is the size of eQVzz/h, for the isotope's tabulated quadrupole moment Q (Stone, IAEA, INDC(NDS)-0833, 2021). A site's number counts its element's sites in the structure's order.", "Spin–orbit coupling is left out, which can move the gradients at and beside Ce. In our tests it moved some heavy elements' by next to nothing, and Bi's in Bi₂Se₃ by over half.", "The gradients are those of the magnetic state, whose order, uneven filling of the orbitals or slight distortion can give a site a gradient or an asymmetry that the structure's symmetry forbids. Where it makes a site's atoms differ, the largest is given. An NQR line leaves out the hyperfine field of that order, which would split it.", "The remaining notes are on the crystal's structure and ground state.", "r²SCAN leaves the 4f electron of trivalent Ce at the Fermi level, which can make an insulator a metal. A partly filled 4f shell has several states in r²SCAN, and a calculation can end in one that is up to 0.1 eV per atom above the lowest.", "r²SCAN can give a metal moments that are too large, or that the real one lacks, and can choose the wrong order."], "caution": "Some of these results are doubtful; see the notes after them.", "values": {"sites": {"Ce": {"Vzz_1e21_V_per_m2": null}, "Ru1": {"Vzz_1e21_V_per_m2": 3.15, "asymmetry": 0.0, "isotope": "101Ru", "quadrupole_coupling_size_MHz": 35.0, "highest_NQR_line_MHz": 10.5}, "Ru2": {"Vzz_1e21_V_per_m2": -2.89, "asymmetry": 0.53, "isotope": "101Ru", "quadrupole_coupling_size_MHz": 32.1, "highest_NQR_line_MHz": 9.19}, "Al1": {"Vzz_1e21_V_per_m2": -4.88, "asymmetry": 0.0, "Vzz_axis": "along c (towards a neighbouring Ru)", "isotope": "27Al", "quadrupole_coupling_size_MHz": 17.3, "highest_NQR_line_MHz": 5.19}, "Al2": {"Vzz_1e21_V_per_m2": 3.64, "asymmetry": 0.0, "Vzz_axis": "along c", "isotope": "27Al", "quadrupole_coupling_size_MHz": 12.9, "highest_NQR_line_MHz": 3.87}, "Al3": {"Vzz_1e21_V_per_m2": -2.43, "asymmetry": 0.93, "Vzz_axis": "along c", "isotope": "27Al", "quadrupole_coupling_size_MHz": 8.61, "highest_NQR_line_MHz": 2.3}, "Al4": {"Vzz_1e21_V_per_m2": 2.0, "asymmetry": 0.03, "Vzz_axis": "along c", "isotope": "27Al", "quadrupole_coupling_size_MHz": 7.08, "highest_NQR_line_MHz": 2.12}}}, "structure": {"cell": {"a": 8.858, "c": 9.534}, "sites": [["Ce", "6h", 0.1935, 0.387, 0.25], ["Ru", "2a", 0, 0, 0], ["Ru", "6g", 0.5, 0, 0], ["Al", "2b", 0, 0, 0.25], ["Al", "4f", "1/3", "2/3", 0.0028], ["Al", "6h", 0.5618, 0.1236, 0.25], ["Al", "12k", 0.162, 0.324, 0.5777]], "relaxed_in": "r²SCAN", "starting_structure": "a measured one from the Crystallography Open Database"}, "ground_state": {"method": "r²SCAN", "program": "dft", "energy_above_hull_meV_per_atom": 0, "magnetic_order": "antiferromagnetic"}, "notes_on_the_results": {"notes": ["In 10²¹ V/m², Vzz comes out as +9.29 (asymmetry 0.75) at Ce. That isn't given as a value, since the f shell may be partly filled, and this calculation can't be relied on for which of its orbitals are filled.", "By Löwdin's projections, Al1's p orbital along the axis of Vzz holds 0.79 electrons, and the two across it 0.61 each on average; Al2's p orbital along the axis of Vzz holds 0.61 electrons, and the two across it 0.74 each on average; Al3's p orbital along the axis of Vzz holds 0.78 electrons, and the two across it 0.68 each on average. These counts move charge from anions to cations, so they compare only between sites with like neighbours, and to about 0.03 electron. In our tests an imbalance of under 0.2 electron followed the gradient poorly.", "At Ru1 and Ru2, a coarser mesh of k-points may change the gradient by up to a quarter, or by 0.04 × 10²¹ V/m² where it is small.", "Where the asymmetry is near 1, Vzz's sign and axis say little."]}, "run_times": {"this_property": ["r²SCAN single point with electric field gradients, 2 runs (38 atoms, spin-polarised): 5.1 min (5×5×5 k-mesh) and 8.4 min (6×6×6 k-mesh) on 16 vCPUs (AMD EPYC).", "r²SCAN single point (38 atoms, 6×6×6 k-mesh, spin-polarised): 8.9 min on 16 vCPUs (AMD EPYC).", "Together these used 6.0 vCPU-hours."]}}